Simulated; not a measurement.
{"formula": "Ca2CoO4", "space_group": "Immm", "property": "Bader charges", "method": {"name": "r²SCAN+U (U = 2.3 eV on Co), with Bader's analysis of the density", "program": "our DFT code", "known_error": "In our tests on over 100 crystals, our DFT code's and VASP's mean charges of an element differed by 0.01 e in the median, and by about 0.3 e at most, in perchlorates, where our DFT code's match a calculation with all the electrons."}, "notes": ["Sites are numbered by element in the order of the structure's list, and are given only where an element's atoms differ by 0.05 e or more.", "A Bader charge is not an oxidation state: in a salt it's usually smaller, and in an alloy it also counts how the atoms share the space.", "Our own script averages the atoms' charges, and gives any maximum of the density on a bond between two like atoms of a non-metal or metalloid to those atoms.", "Electrons between the atoms, as in an electride, count as an atom's unless the density has a maximum there.", "The remaining notes are on the crystal's structure and ground state.", "r²SCAN+U can choose the wrong magnetic order, or give one to a crystal that really has none.", "With a U, an order of the d orbitals can distort a crystal far more than it really does."], "caution": "The crystal's structure or ground state is in some doubt; see the notes after the results.", "structure": {"cell": {"a": 3.671, "b": 3.715, "c": 11.67}, "sites": [["Ca", "4i", 0, 0, 0.3574], ["Co", "2a", 0, 0, 0], ["O", "2b", 0, 0.5, 0.5], ["O", "2d", 0.5, 0, 0.5], ["O", "4i", 0, 0, 0.1622]], "relaxed_in": "r²SCAN+U (U = 2.3 eV on Co)", "starting_structure": "a calculated one from the Alexandria database"}, "values": {"mean_charges_e": {"Ca": 1.59, "Co": 1.69, "O": -1.22}, "charges_of_unlike_sites_e": {"O1": -1.17, "O2": -1.16, "O3": -1.27}, "mean_basin_volumes_Å3": {"Ca": 11.5, "Co": 6.3, "O": 12.6}}, "ground_state": {"method": "r²SCAN+U", "program": "our DFT code", "energy_above_hull_meV_per_atom": 76, "magnetic_order": "antiferromagnetic", "kind_of_order_is_decided_in_this_method": false}, "notes_on_the_results": {"notes": ["The remaining notes are on the crystal's structure and ground state.", "The crystal's structure is within 0.1 Å of space group I4/mmm.", "The crystal's relaxation began in space group I4/mmm with 7 atoms in the primitive cell, and didn't keep that symmetry.", "Another structure of this formula, one built by analogy with a form of Ca₂MnO₄, in space group I4_1/acd, lies 26 meV per atom below the crystal.", "The magnetic order is undecided, since the lowest states are too close to rank with confidence.", "The crystal comes out as a metal with its U, which suits insulators: a U favours moments, and an order of charges or orbitals that would open a gap can be missed."]}, "run_times": {"this_property": ["Our DFT code, r²SCAN+U single point with Bader charges (14 atoms, 546 k-points, spin-polarised): 67 s on 16 vCPUs (AMD EPYC)."]}}